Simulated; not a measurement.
{"formula": "Mg8RhGe2", "space_group": "C2/m", "property": "relaxed structure and formation energy", "method": {"name": "r²SCAN", "program": "dft", "known_error": "On alloys and other crystals with few anions or none in our tests, it missed measured formation enthalpies by 0.05 eV per atom and volumes by 1.5% on average. Its competing phases and elements may have used any of our builds. Put on one zero, their energies agreed within 0.13 meV per atom in nine of ten, but about one magnetic run in fifty ended in another state."}, "notes": ["A learned potential took the relaxation's first steps, and DFT finished it. No distortion of lower symmetry was looked for, except any that an order of spins or orbitals brings, so the crystal may be unstable against one.", "The hull is built from a list of measured and predicted phases of these elements, in the same method. Most of those were relaxed by a learned potential and then loosely by DFT, which in a few left the potential's cell as it was.", "In our tests the cohesive energies of 22 transition metals missed by 0.4 eV per atom on average, and a compound carries its elements' errors in proportion.", "The states at the Fermi level are averaged over about 0.1 eV.", "A label such as Mg1 counts that element's sites, in the structure's order.", "The formation energy is relative to hcp Mg, fcc Rh and diamond Ge.", "Our list of phases has no other structure of this formula, so none was compared."], "values": {"formation_energy_eV_per_atom": -0.241, "energy_above_hull_meV_per_atom": 84, "cohesive_energy_eV_per_atom": 2.69, "band_gap_eV": 0.0, "states_at_fermi_level_per_eV_per_atom": 0.21, "unenhanced_sommerfeld_coefficient_mJ_per_K2_per_mol_of_atoms": 0.5, "density_g_per_cm3": 3.45, "volume_Å3_per_atom": 19.39, "magnetic_order": "none", "dimensions_of_bonding": 3, "is_polar": false, "nearest_neighbours_Å": {"Mg–Rh": 2.68, "Mg–Ge": 2.75}, "neighbours": {"Mg1": "1 Rh at 2.68 Å, 2 Ge at 2.78 Å and 7 Mg at 2.94 to 3.37 Å", "Mg2": "1 Rh at 2.71 Å, 3 Ge (1 at 2.75 and 2 at 2.88 Å) and 8 Mg at 2.96 to 3.41 Å", "Mg3": "3 Ge (1 at 2.75 and 2 at 3.02 Å) and 8 Mg at 3.05 to 3.27 Å", "Mg4": "2 Rh at 2.69 Å, 1 Ge at 2.83 Å and 7 Mg at 2.94 to 3.14 Å", "Rh": "8 Mg (2 at 2.68, 4 at 2.69 and 2 at 2.71 Å) [distorted cube]", "Ge": "9 Mg at 2.75 to 3.02 Å [1 more Mg at 3.57 Å]"}, "lowest_mixture_of_other_formulas": [{"formula": "Mg2Ge", "space_group": "Fm-3m", "share_of_atoms": 0.545, "formation_energy_eV_per_atom": -0.351, "structure_is_from": "the Materials Project"}, {"formula": "Mg44Rh7", "space_group": "F-43m", "share_of_atoms": 0.309, "formation_energy_eV_per_atom": -0.228, "structure_is_from": "the Materials Project"}, {"formula": "Mg2Rh", "space_group": "I4/mmm", "share_of_atoms": 0.145, "formation_energy_eV_per_atom": -0.429, "structure_is_from": "the Materials Project"}], "energy_above_that_mixture_meV_per_atom": 84}, "structure": {"cell": {"a": 15.727, "b": 4.438, "c": 6.651, "beta": 113.22}, "sites": [["Mg", "4i", 0.0935, 0, 0.4358], ["Mg", "4i", 0.1609, 0, 0.9399], ["Mg", "4i", 0.3159, 0, 0.726], ["Mg", "4i", 0.4741, 0, 0.1969], ["Rh", "2a", 0, 0, 0], ["Ge", "4i", 0.32, 0, 0.3157]], "relaxed_in": "r²SCAN", "before_relaxation": {"source": "a calculated one from the Alexandria database", "space_group": "C2/m", "cell": {"a": 15.694, "b": 4.522, "c": 6.701, "beta": 113.64}, "sites": [["Mg", "4i", 0.0951, 0, 0.4328], ["Mg", "4i", 0.1606, 0, 0.9371], ["Mg", "4i", 0.3162, 0, 0.7305], ["Mg", "4i", 0.475, 0, 0.1991], ["Rh", "2a", 0, 0, 0], ["Ge", "4i", 0.3203, 0, 0.3182]]}}, "notes_on_the_results": {"notes": ["No moments survive from a start with parallel spins."]}, "run_times": {"relaxation_and_ground_state": ["The learned potential PET-MAD, first guess at the structure, which DFT may not use (11 atoms): 13 s on 4 vCPUs (AMD EPYC).", "r²SCAN single point, 2 runs (11 atoms): 19 s (160 k-points, light settings) and 29 s (48 k-points, spin-polarised) on 4 vCPUs (Intel Xeon).", "r²SCAN single point, 2 runs (11 atoms): 11 s (160 k-points, spin-polarised, light settings) and 13 s (450 k-points) on 16 vCPUs (Intel Xeon).", "r²SCAN relaxation (11 atoms, 200 k-points, 5 steps): 15 s on 16 vCPUs (Intel Xeon).", "r²SCAN single point with band energies (11 atoms, 243 k-points, bands at 296 k-points): 7 s on 16 vCPUs (AMD EPYC).", "Together these used 16 vCPU-minutes."]}}